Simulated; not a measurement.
{"formula": "NdGa2", "space_group": "P6/mmm", "property": "plasma frequency and Fermi velocity", "method": {"name": "r²SCAN", "program": "Our DFT code and BoltzTraP2 26.3.1", "known_error": "In our tests on 28 metals, its plasma frequencies missed the measured ones by 13% in the median and were mostly too high, most of all in the magnets Fe and FeSn, at 1.7 and 2.6 times the measured."}, "notes": ["BoltzTraP2 interpolated the bands from 240 irreducible k-points. The sums over the Fermi surface are at 300 K, without spin–orbit coupling. The plasma frequency is Drude's, unscreened. All electrons are taken to have one mean free path λ, which isn't calculated. Correlations that make electrons heavier are left out.", "The remaining notes are on the crystal's structure and ground state.", "Nd is calculated as trivalent, with its 4f electrons held in the core, so their moment and levels are left out. Its PAW file is pslibrary's, regenerated with an added f projector that was set by agreement with VASP."], "structure": {"cell": {"a": 4.242, "c": 4.323}, "sites": [["Nd", "1a", 0, 0, 0], ["Ga", "2d", "1/3", "2/3", 0.5]], "relaxed_in": "r²SCAN", "starting_structure": "a measured one from the Crystallography Open Database"}, "values": {"plasma_frequency_eV": 4.51, "rms_fermi_velocity_1e5_m_per_s": 6.57, "resistivity_times_mean_free_path_1e-16_ohm_m2": 16.5, "lowest_plasma_frequency_eV": 4.03, "highest_plasma_frequency_eV": 4.74, "resistivity_times_mean_free_path_along_best_axis_1e-16_ohm_m2": 15.4, "resistivity_times_mean_free_path_along_worst_axis_1e-16_ohm_m2": 19.1}, "ground_state": {"method": "r²SCAN", "program": "our DFT code", "energy_above_hull_meV_per_atom": 0, "magnetic_order_without_4f_moments": "none"}, "notes_on_the_results": {"notes": ["The plasma frequency is 4.74 eV in the ab plane and 4.03 along c, with a root mean square of 4.51.", "The resistivity times λ is 15.4 × 10⁻¹⁶ Ω m² in the ab plane and 19.1 along c, with a harmonic mean of 16.5."]}, "run_times": {"this_property": ["Our DFT code, r²SCAN single point with band energies, 3 runs (3 atoms, 9×9×9 k-mesh): from 6 s (bands at 96 k-points) to 10 s (bands at 320 k-points) on 4 vCPUs (AMD EPYC), summing to 23 s.", "BoltzTraP2, band interpolation and Boltzmann transport, 2 runs (3 atoms, 3 bands): 7 s (96 irreducible k-points) and 7 s (240 irreducible k-points) on 4 vCPUs (AMD EPYC).", "Together these used 2.5 vCPU-minutes."]}}